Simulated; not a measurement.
{"formula": "SrAgIn6", "space_group": "P4/mmm", "property": "electric field gradients and quadrupole couplings", "method": {"name": "r²SCAN", "program": "dft", "known_error": "In our tests on 74 crystals, 83 quadrupole couplings of various elements lay typically 10% from the measured ones, and within 25% four times in five, though small ones can be far off."}, "notes": ["The gradients are for atoms at rest. Vzz is the tensor's principal value of largest size. A coupling is the size of eQVzz/h, for the isotope's tabulated quadrupole moment Q (Stone, IAEA, INDC(NDS)-0833, 2021). A site's number counts its element's sites in the structure's order.", "Spin–orbit coupling is left out, which can move the gradients at and beside In. In our tests it moved some heavy elements' by next to nothing, and Bi's in Bi₂Se₃ by over half."], "caution": "Some of these results are doubtful; see the notes after them.", "values": {"sites": {"Sr": {"Vzz_1e21_V_per_m2": 1.18, "asymmetry": 0.0, "isotope": "87Sr", "quadrupole_coupling_size_MHz": 8.74, "highest_NQR_line_MHz": 1.46}, "Ag": {"Vzz_1e21_V_per_m2": 1.77, "asymmetry": 0.0}, "In1": {"Vzz_1e21_V_per_m2": -2.89, "asymmetry": 0.0, "Vzz_axis": "along c (towards a neighbouring In)", "isotope": "115In", "quadrupole_coupling_size_MHz": 53.9, "highest_NQR_line_MHz": 8.99}, "In2": {"Vzz_1e21_V_per_m2": -5.92, "asymmetry": 0.73, "Vzz_axis": "along c (towards a neighbouring In)", "isotope": "115In", "quadrupole_coupling_size_MHz": 111, "highest_NQR_line_MHz": 17.6}}}, "structure": {"cell": {"a": 4.931, "c": 8.945}, "sites": [["Sr", "1a", 0, 0, 0], ["Ag", "1b", 0, 0, 0.5], ["In", "2h", 0.5, 0.5, 0.1541], ["In", "4i", 0, 0.5, 0.3312]], "relaxed_in": "r²SCAN", "starting_structure": "a calculated one from the Alexandria database"}, "ground_state": {"method": "r²SCAN", "program": "dft", "energy_above_hull_meV_per_atom": 2, "magnetic_order": "none"}, "notes_on_the_results": {"notes": ["By Löwdin's projections, In1's p orbital along the axis of Vzz holds 0.75 electrons, and the two across it 0.76 each on average; In2's p orbital along the axis of Vzz holds 0.73 electrons, and the two across it 0.64 each on average. These counts move charge from anions to cations, so they compare only between sites with like neighbours, and to about 0.03 electron. In our tests an imbalance of under 0.2 electron followed the gradient poorly.", "At Sr and Ag, a coarser mesh of k-points may change the gradient by up to a quarter, or by 0.04 × 10²¹ V/m² where it is small."]}, "run_times": {"this_property": ["r²SCAN single point with electric field gradients (8 atoms, 1,960 k-points): 13 s on 16 vCPUs (AMD EPYC).", "r²SCAN single point with electric field gradients (8 atoms, 810 k-points): 24 s on 4 vCPUs (AMD EPYC).", "r²SCAN single point (8 atoms, 392 k-points): 17 s on 4 vCPUs (AMD EPYC).", "Together these used 6.2 vCPU-minutes."]}}